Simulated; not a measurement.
{"formula": "Na2Pd3Si", "space_group": "R-3m", "property": "plasma frequency and Fermi velocity", "method": {"name": "r²SCAN", "program": "The DFT code and BoltzTraP2 26.3.1", "known_error": "In our tests on 28 metals, its plasma frequencies missed the measured ones by 13% in the median and were mostly too high, most of all in the magnets Fe and FeSn, at 1.7 and 2.6 times the measured."}, "notes": ["BoltzTraP2 interpolated the bands from 231 irreducible k-points. The sums over the Fermi surface are at 300 K, without spin–orbit coupling. The plasma frequency is Drude's, unscreened. All electrons are taken to have one mean free path λ, which isn't calculated. Correlations that make electrons heavier are left out."], "structure": {"cell": {"a": 5.539, "c": 11.37}, "sites": [["Na", "6c", 0, 0, 0.3785], ["Pd", "9d", 0.5, 0, 0.5], ["Si", "3a", 0, 0, 0]], "relaxed_in": "r²SCAN", "starting_structure": "a calculated one from the Open Quantum Materials Database"}, "values": {"plasma_frequency_eV": 4.69, "rms_fermi_velocity_1e5_m_per_s": 6.17, "resistivity_times_mean_free_path_1e-16_ohm_m2": 15.2, "lowest_plasma_frequency_eV": 4.02, "highest_plasma_frequency_eV": 5.81, "resistivity_times_mean_free_path_along_best_axis_1e-16_ohm_m2": 10.6, "resistivity_times_mean_free_path_along_worst_axis_1e-16_ohm_m2": 19.4}, "ground_state": {"method": "r²SCAN", "program": "dft", "energy_above_hull_meV_per_atom": 0, "magnetic_order": "none"}, "notes_on_the_results": {"notes": ["The plasma frequency is 4.02 eV in the ab plane and 5.81 along c, with a root mean square of 4.69. On their own k-mesh, these sums have 0.37 states per eV and atom at the Fermi level.", "The resistivity times λ is 19.4 × 10⁻¹⁶ Ω m² in the ab plane and 10.6 along c, with a harmonic mean of 15.2."]}, "run_times": {"this_property": ["r²SCAN single point with band energies, 3 runs (6 atoms, 484 k-points): from 13 s (bands at 88 k-points) to 48 s (bands at 231 k-points) on 4 vCPUs (Intel Xeon), summing to 91 s.", "BoltzTraP2, band interpolation and Boltzmann transport, 2 runs (6 atoms, 3 bands): 8 s (88 irreducible k-points) and 10 s (231 irreducible k-points) on 4 vCPUs (Intel Xeon).", "Together these used 7.3 vCPU-minutes."]}}